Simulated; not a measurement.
{"formula": "Zr2Be2Tl", "space_group": "Cmmm", "property": "orbital make-up of the electronic states", "method": {"name": "r²SCAN, with Löwdin's projections of the states", "program": "our DFT code", "known_error": "In our tests on 61 crystals, our DFT code and VASP agreed within 0.05 eV on a centre and 1 point on a share nine times in ten, but another choice of orbitals often changes a share by 10 to 60% of itself, and typically moves a centre by 0.1 eV, or by 0.3 for an early metal's d and 0.7 for a metal's p."}, "notes": ["Our DFT code projects the states on free atoms' orbitals, made orthogonal by Löwdin's method, and our own script averages over energy, so counts and shares are approximate.", "A shell's centre is the mean energy of the middle 80% of its filled states, over all its element's atoms, and its marks are the means around their 10% and 90% points. Its count includes its share of the bonds, so a formally empty shell has one too.", "Energies are from the Fermi level, and states are counted down to −17 eV. A shell may have gaps between its marks, so its centre is a mean and needn't be a level. Weight in a distant band can pull a mark far out, and the centre too.", "Densities of states are of both spins, and are converged to about 5%, except beside narrow peaks and in dips. Those at the Fermi level are averaged over about 0.1 eV, so beside a steep edge they take in its tail.", "The rest of the states lies in shells that aren't named, such as most elements' outer s, or in no orbital, as between the atoms. Most metals' empty p shells aren't projected on, so their neighbours' counts and shares take in part of that weight.", "These states are calculated without spin–orbit coupling, which would split Tl 6p."], "structure": {"cell": {"a": 3.589, "b": 12.54, "c": 3.784}, "sites": [["Zr", "4i", 0, 0.1444, 0], ["Be", "4j", 0, 0.2947, 0.5], ["Tl", "2c", 0.5, 0, 0.5]], "relaxed_in": "r²SCAN", "starting_structure": "a calculated one from the Alexandria database"}, "values": {"filled_shells": {"Zr 4d": {"electrons_per_atom": 2.9, "centre_eV": -1.5, "lower_mark_eV": -4.6, "upper_mark_eV": -0.3}, "Tl 6s": {"electrons_per_atom": 1.2, "centre_eV": -7.22, "lower_mark_eV": -8.7, "upper_mark_eV": -3.8}, "Tl 6p": {"electrons_per_atom": 2.2, "centre_eV": -2.27, "lower_mark_eV": -5.8, "upper_mark_eV": -0.6}}, "states_at_the_fermi_level_per_eV_per_atom": 0.47, "mean_states_per_eV_per_atom_in_ranges_from_the_fermi_level": {"−1.5 to 0 eV": 0.83, "−0.3 to 0 eV": 0.47, "0 to 0.3 eV": 0.41, "0 to 1.5 eV": 0.43}, "shares_at_the_fermi_level_percent": {"Zr 4d": 67, "Tl 6p": 11, "the rest": 22}, "states_at_the_fermi_level_per_eV_per_atom_of_its_element": {"Zr 4d": 0.78, "Tl 6s": 0.004, "Tl 6p": 0.26}}, "ground_state": {"method": "r²SCAN", "program": "our DFT code", "energy_above_hull_meV_per_atom": 0, "magnetic_order": "none"}, "notes_on_the_results": {"notes": ["Within 1.5 eV of the Fermi level the density of states, per eV and atom and averaged over about 0.1 eV, is highest (1.33) at −0.80 eV. It stays above half of that from −1.53 to −0.43 eV, which reaches beyond those 1.5 eV. Within 1.5 eV of the Fermi level it is lowest (0.32) at +0.80 eV."]}, "run_times": {"this_property": ["Our DFT code, r²SCAN single point with density of states (5 atoms, 900 k-points, 6,137-point k-mesh for the density of states): 23 s on 16 vCPUs (Intel Xeon)."]}}